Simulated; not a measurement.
{"formula": "DyCoO3", "space_group": "Pnma", "property": "lattice thermal conductivity", "of": {"temperature_K": 300}, "method": {"name": "the phonons' Boltzmann equation with three-phonon, four-phonon and isotope scattering, and wave-like tunnelling between branches, on forces from r²SCAN+U", "program": "Our DFT code, phono3py 4.13 and FourPhonon 1.3, with our own scripts for the force constants", "known_error": "In our test of r²SCAN near 300 K on 44 crystals that are bonded in three dimensions, it lay typically 13% above single crystals' measured values and 50% above polycrystals', and one in ten was off by a factor of 2."}, "notes": ["The conductivity is a mean over directions, for the perfect lattice as it is at 0 K, whether or not that survives to this temperature.", "The force constants were fitted to the forces in 70 randomly displaced supercells, with Born charges found by perturbation theory in our DFT code with r²SCAN+U.", "The strongest bonds set the cubic forces' share, which says little of a loosely held atom.", "The carriers' medians are weighted by the heat that each mode carries, and that of the free path needn't be the product of the other two. These medians follow whichever modes still carry the heat, so more scattering can raise them.", "Branches are counted from the lowest at each wavevector.", "The phonons' mesh has 315 wavevectors, and a listed mode's share of the heat is that of all its equivalent wavevectors together. The modes nearest Γ also stand for the longer waves that the mesh misses, so their shares, and those of the lowest frequencies, depend on the mesh.", "Tunnelling between branches is in the conductivity, and is left out of the shares of the heat and of the medians.", "The crystal is taken as perfectly ordered, and any mixing of its elements on one kind of site, as in a solid solution, would usually lower the conductivity, and greatly if their masses differ widely.", "The 4f levels of Dy, which scatter phonons and hold heat in a real crystal, are left out.", "Wavevectors q are in the reciprocal axes of the conventional cell.", "Our tests of these vibrations against measurement had no crystal with a partly filled 4f shell in the core.", "The remaining notes are on the crystal's structure and ground state.", "Dy is calculated as trivalent, with its 4f electrons held in the core, so their moment and levels are left out. Its PAW file is pslibrary's, regenerated with an added f projector that was set by agreement with VASP.", "In a compound of low-spin Fe, Co or Ni without moments, the gap in r²SCAN+U can be too wide as well as too narrow."], "caution": "The crystal's structure or ground state is in some doubt; see the notes after the results.", "values": {"conductivity_W_per_m_K": 10, "conductivity_by_axis_W_per_m_K": {"a": 10, "b": 10, "c": 10}, "isotopically_pure_conductivity_W_per_m_K": 10, "conductivity_in_100_nm_grains_W_per_m_K": 5.9, "conductivity_by_axis_within_one_100_nm_grain_W_per_m_K": {"a": 6.2, "b": 6.0, "c": 5.6}, "frequency_below_which_heat_is_carried_in_100_nm_grains_cm-1": {"50%": 87, "90%": 301}, "percent_of_heat_by_the_lowest_three_branches_in_100_nm_grains": 59, "lattice_thermal_diffusivity_mm2_per_s": 3.4, "isochoric_heat_capacity_MJ_per_m3_K": 3.04, "heat_carriers": {"median_free_path_nm": 75, "median_speed_km_per_s": 3.2, "median_lifetime_ps": 20, "percent_of_heat_capacity_that_carries_half_the_heat": 0.63}, "frequency_below_which_heat_is_carried_cm-1": {"50%": 70, "90%": 248}, "percent_of_heat_by_frequency_cm-1": {"0 to 50": 29, "50 to 100": 47, "100 to 150": 8, "150 to 200": 1, "200 to 250": 5, "250 to 300": 4, "300 to 350": 2, "over 350": 4}, "percent_of_heat_by_branch": {"1": 24, "2": 22, "3": 29, "4": 2, "5": 2, "6": 1, "7 to 60": 19}, "modes_that_carry_the_most_heat": [{"branch": 3, "at": "q = (0, 0, 1/9)", "equivalent_wavevectors": 2, "frequency_cm-1": 44, "speed_km_per_s": 5.8, "lifetime_ps": 100, "percent_of_heat": 6.5}, {"branch": 3, "at": "q = (1/7, 0, 1/9)", "equivalent_wavevectors": 4, "frequency_cm-1": 73, "speed_km_per_s": 5.8, "lifetime_ps": 27, "percent_of_heat": 3.6}, {"branch": 3, "at": "q = (0, 1/5, 0)", "equivalent_wavevectors": 2, "frequency_cm-1": 60, "speed_km_per_s": 6.2, "lifetime_ps": 35, "percent_of_heat": 3.6}, {"branch": 3, "at": "q = (1/7, 1/5, 0)", "equivalent_wavevectors": 4, "frequency_cm-1": 80, "speed_km_per_s": 5.5, "lifetime_ps": 26, "percent_of_heat": 3.3}, {"branch": 3, "at": "q = (1/7, 0, 0)", "equivalent_wavevectors": 2, "frequency_cm-1": 52, "speed_km_per_s": 5.4, "lifetime_ps": 41, "percent_of_heat": 3.1}, {"branch": 3, "at": "q = (1/7, 1/5, 1/9)", "equivalent_wavevectors": 8, "frequency_cm-1": 91, "speed_km_per_s": 5.1, "lifetime_ps": 15, "percent_of_heat": 2.8}, {"branch": 3, "at": "q = (0, 1/5, 1/9)", "equivalent_wavevectors": 4, "frequency_cm-1": 72, "speed_km_per_s": 5.7, "lifetime_ps": 20, "percent_of_heat": 2.6}, {"branch": 1, "at": "q = (0, 1/5, 1/9)", "equivalent_wavevectors": 4, "frequency_cm-1": 40, "speed_km_per_s": 3.2, "lifetime_ps": 54, "percent_of_heat": 2.3}], "heat_capacity_weighted_anharmonic_linewidth_percent_of_frequency": 1.4, "cubic_forces_at_classical_thermal_displacements_percent_of_harmonic": 14, "four_phonon_percent_of_heat_carrying_phonons_scattering": 5, "tunnelling_percent_of_conductivity": 4}, "structure": {"cell": {"a": 5.402, "b": 7.362, "c": 5.132}, "sites": [["Dy", "4c", 0.0687, 0.25, 0.4818], ["Co", "4a", 0, 0, 0], ["O", "4c", 0.4749, 0.25, 0.5963], ["O", "8d", 0.2004, 0.5489, 0.6955]], "relaxed_in": "r²SCAN+U (U = 2.3 eV on Co)", "starting_structure": "a measured one from the Crystallography Open Database"}, "ground_state": {"method": "r²SCAN+U", "program": "our DFT code", "energy_above_hull_meV_per_atom": 0, "magnetic_order_without_4f_moments": "none"}, "notes_on_the_results": {"notes": ["The conductivity would be 6% higher without four-phonon scattering, and unchanged in the relaxation-time approximation.", "Our own correction for the longest sound waves, which phono3py's mesh samples poorly, gives 17% of the conductivity.", "The grains' walls are taken to scatter every phonon. The conductivity in grains includes 0.36 W/(m K) of tunnelling, which was calculated again with the walls' scattering added to the modes' widths. The values by axis within one grain include tunnelling.", "Tunnelling isn't calculated again for the mean values without four-phonon scattering and with one isotope of each element, but is held at 0.36 W/(m K).", "By the fitted force constants, the lowest optical mode at Γ is 99 cm⁻¹, moving the atoms mostly along b, with 89% of its kinetic energy on Dy; and the lowest mode of the waves that double the cell, at q = (0, 1/2, 0), is 72 cm⁻¹, moving the atoms mostly along c, with 72% of its kinetic energy on Dy, 15% on Co and 13% on O. A mode can be low because its atoms are heavy, so these shares needn't show which atom is held most loosely.", "A separate calculation of its harmonic spectrum, by frozen waves, found no imaginary mode at its own wavevectors.", "The remaining notes are on the crystal's structure and ground state.", "Learned potentials relaxed some other structures of this formula and put them higher, and DFT didn't calculate them, so one may still be lower."]}, "run_times": {"this_property": ["Drawing of randomly displaced supercells: 2 s on 4 vCPUs (AMD EPYC).", "Our DFT code, r²SCAN+U single point, 74 runs: from 12 s (60 atoms, 12 k-points) to 49 s (100 atoms, 18 k-points) on 16 vCPUs, summing to 29 min.", "Our DFT code, r²SCAN+U DFPT permittivity and Born charges with their ground state (20 atoms, 72 k-points, 288-point k-mesh for the field's response in a reduced basis): 2.7 min on 16 vCPUs (AMD EPYC).", "phono3py and FourPhonon, phonon Boltzmann transport with three-phonon scattering and randomly sampled four-phonon processes, after a fit of force constants to given forces (20 atoms, 315 three-phonon q-points): 4.7 min on 16 vCPUs (Intel Xeon).", "Together these used 9.7 vCPU-hours."]}}